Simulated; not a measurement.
{"series": "Sn on Ga in InGaZnO₄", "what_changes": "the dopant's concentration, and with it the shape of its ordered array", "about": "These values are gathered from the members' own records, and the series may have further members that aren't given here. A pair of members is compared in the methods that have both. The methods disagree on it if two put it in opposite orders, each by more than any stated margin, and it's otherwise too close to tell if one is within that margin. Signs are counted likewise. A percentage is null where the mean size is within the margin. Agreement between methods doesn't show that they're right.", "quantities": [{"quantity": "free electrons for each dopant, with holes negative", "methods_and_checks": ["Plane-wave PAW calculations in VASP 6.6.1 (our patched build) of ordered supercells with the undoped lattice, on r²SCAN's structures (with rVV10 in a layered host), with no spin–orbit coupling. Our own script unfolds their bands onto the host's."], "members": [{"member": "4% of the Ga sites (4.9×10²⁰ cm⁻³)", "r²SCAN": 1.0, "TASK": 1.0, "LAK": 1.0}, {"member": "6.25% of the Ga sites (7.7×10²⁰ cm⁻³)", "r²SCAN": 1.0, "TASK": 1.0, "LAK": 1.0}, {"member": "11.1% of the Ga sites (1.4×10²¹ cm⁻³)", "HSE06": 1.0, "r²SCAN": 1.0, "TASK": 1.0, "LAK": 1.0}, {"member": "25% of the Ga sites (3.1×10²¹ cm⁻³)", "note": "In HSE06, r²SCAN, TASK and LAK its effect on the Fermi level is uncertain.", "HSE06": 1.0, "r²SCAN": 1.0, "TASK": 1.0, "LAK": 1.0}], "agreement": {"margin": 0.15, "all methods": {"on_each_member's_sign": {"agree": 4, "disagree": 0}, "on_each_pair's_order": {"agree": 0, "disagree": 0, "too_close_to_tell": 6}}, "TASK against r²SCAN": {"on_each_member's_sign": {"agree": 4, "disagree": 0}, "on_each_pair's_order": {"agree": 0, "disagree": 0, "too_close_to_tell": 6}, "mean_difference": 0.0, "mean_absolute_difference_as_percent_of_the_mean_size": 0.0, "mean_absolute_difference_in_changes_between_members_as_percent_of_their_mean_size": null}, "LAK against r²SCAN": {"on_each_member's_sign": {"agree": 4, "disagree": 0}, "on_each_pair's_order": {"agree": 0, "disagree": 0, "too_close_to_tell": 6}, "mean_difference": 0.0, "mean_absolute_difference_as_percent_of_the_mean_size": 0.0, "mean_absolute_difference_in_changes_between_members_as_percent_of_their_mean_size": null}, "HSE06 against r²SCAN": {"on_each_member's_sign": {"agree": 2, "disagree": 0}, "on_each_pair's_order": {"agree": 0, "disagree": 0, "too_close_to_tell": 1}, "mean_difference": 0.0, "mean_absolute_difference_as_percent_of_the_mean_size": 0.0, "mean_absolute_difference_in_changes_between_members_as_percent_of_their_mean_size": null}}}, {"quantity": "the change in the gap between the host's band edges, at the undoped lattice, in eV", "methods_and_checks": ["Plane-wave PAW calculations in VASP 6.6.1 (our patched build) of ordered supercells with the undoped lattice, on r²SCAN's structures (with rVV10 in a layered host), with no spin–orbit coupling. Our own script unfolds their bands onto the host's. None of these functionals has the carriers' dynamical screening, which narrows a real doped crystal's gap, and only the hybrid has part of their exchange. The gap's narrowing by carriers missed our check: for Si in β-Ga₂O₃ and Zn in GaAs, HSE06 gave only about 12% of that inferred from measurements, and the meta-GGAs about 5%. For 11 isovalent dopants in tetrahedral hosts and In₂O₃, HSE06's change of gap, with the lattice free, always had the measured sign, and a median error of 0.02 eV, or 18% (15 to 34% in the meta-GGAs). It missed our check on the differences between one host's dopants. The array's shape matters. For 147 dopants in two shapes of cell, scaled to one concentration, r²SCAN's change of gap differed by a median of 0.012 eV (28% of it), and for one in ten by over 0.04 eV, or more than its own size. The edges are the host's own, at 0.33 of the way from Γ to Z and at Γ, and each is the mean of any states that the dopant splits, at one k-point of the cell. Its own states, a split-off one or another valley may lie further into the gap."], "members": [{"member": "4% of the Ga sites (4.9×10²⁰ cm⁻³)", "r²SCAN": -0.069, "TASK": -0.103, "LAK": -0.062}, {"member": "6.25% of the Ga sites (7.7×10²⁰ cm⁻³)", "r²SCAN": -0.095, "TASK": -0.151, "LAK": -0.085}, {"member": "11.1% of the Ga sites (1.4×10²¹ cm⁻³)", "HSE06": -0.288, "r²SCAN": -0.147, "TASK": -0.228, "LAK": -0.128}, {"member": "25% of the Ga sites (3.1×10²¹ cm⁻³)", "note": "In HSE06, r²SCAN, TASK and LAK its effect on the Fermi level is uncertain.", "HSE06": -0.561, "r²SCAN": -0.302, "TASK": -0.461, "LAK": -0.266}], "agreement": {"margin": 0.01, "all methods": {"on_each_member's_sign": {"agree": 4, "disagree": 0}, "on_each_pair's_order": {"agree": 6, "disagree": 0}}, "TASK against r²SCAN": {"on_each_member's_sign": {"agree": 4, "disagree": 0}, "on_each_pair's_order": {"agree": 6, "disagree": 0}, "mean_difference": -0.0825, "mean_absolute_difference_as_percent_of_the_mean_size": 53.8, "mean_absolute_difference_in_changes_between_members_as_percent_of_their_mean_size": 53.3}, "LAK against r²SCAN": {"on_each_member's_sign": {"agree": 4, "disagree": 0}, "on_each_pair's_order": {"agree": 6, "disagree": 0}, "mean_difference": 0.018, "mean_absolute_difference_as_percent_of_the_mean_size": 11.7, "mean_absolute_difference_in_changes_between_members_as_percent_of_their_mean_size": 12.8}, "HSE06 against r²SCAN": {"on_each_member's_sign": {"agree": 2, "disagree": 0}, "on_each_pair's_order": {"agree": 1, "disagree": 0}, "mean_difference": -0.2, "mean_absolute_difference_as_percent_of_the_mean_size": 89.1, "mean_absolute_difference_in_changes_between_members_as_percent_of_their_mean_size": 76.1}}}, {"quantity": "the change in the gap once the lattice is free, in eV", "methods_and_checks": ["Plane-wave PAW calculations in VASP 6.6.1 (our patched build) of ordered supercells with the undoped lattice, on r²SCAN's structures (with rVV10 in a layered host), with no spin–orbit coupling. Our own script unfolds their bands onto the host's. None of these functionals has the carriers' dynamical screening, which narrows a real doped crystal's gap, and only the hybrid has part of their exchange. The gap's narrowing by carriers missed our check: for Si in β-Ga₂O₃ and Zn in GaAs, HSE06 gave only about 12% of that inferred from measurements, and the meta-GGAs about 5%. For 11 isovalent dopants in tetrahedral hosts and In₂O₃, HSE06's change of gap, with the lattice free, always had the measured sign, and a median error of 0.02 eV, or 18% (15 to 34% in the meta-GGAs). It missed our check on the differences between one host's dopants. The array's shape matters. For 147 dopants in two shapes of cell, scaled to one concentration, r²SCAN's change of gap differed by a median of 0.012 eV (28% of it), and for one in ten by over 0.04 eV, or more than its own size. The edges are the host's own, at 0.33 of the way from Γ to Z and at Γ, and each is the mean of any states that the dopant splits, at one k-point of the cell. Its own states, a split-off one or another valley may lie further into the gap. To that is added the undoped host's change of gap, in r²SCAN, under the strain that would free the doped cell."], "members": [{"member": "4% of the Ga sites (4.9×10²⁰ cm⁻³)", "r²SCAN": -0.09, "TASK": -0.125, "LAK": -0.084}, {"member": "6.25% of the Ga sites (7.7×10²⁰ cm⁻³)", "r²SCAN": -0.129, "TASK": -0.184, "LAK": -0.119}, {"member": "11.1% of the Ga sites (1.4×10²¹ cm⁻³)", "HSE06": -0.348, "r²SCAN": -0.207, "TASK": -0.287, "LAK": -0.188}, {"member": "25% of the Ga sites (3.1×10²¹ cm⁻³)", "note": "In HSE06, r²SCAN, TASK and LAK its effect on the Fermi level is uncertain.", "HSE06": -0.692, "r²SCAN": -0.434, "TASK": -0.592, "LAK": -0.397}], "agreement": {"margin": 0.01, "all methods": {"on_each_member's_sign": {"agree": 4, "disagree": 0}, "on_each_pair's_order": {"agree": 6, "disagree": 0}}, "TASK against r²SCAN": {"on_each_member's_sign": {"agree": 4, "disagree": 0}, "on_each_pair's_order": {"agree": 6, "disagree": 0}, "mean_difference": -0.082, "mean_absolute_difference_as_percent_of_the_mean_size": 38.1, "mean_absolute_difference_in_changes_between_members_as_percent_of_their_mean_size": 35.5}, "LAK against r²SCAN": {"on_each_member's_sign": {"agree": 4, "disagree": 0}, "on_each_pair's_order": {"agree": 6, "disagree": 0}, "mean_difference": 0.018, "mean_absolute_difference_as_percent_of_the_mean_size": 8.4, "mean_absolute_difference_in_changes_between_members_as_percent_of_their_mean_size": 9.2}, "HSE06 against r²SCAN": {"on_each_member's_sign": {"agree": 2, "disagree": 0}, "on_each_pair's_order": {"agree": 1, "disagree": 0}, "mean_difference": -0.199, "mean_absolute_difference_as_percent_of_the_mean_size": 62.2, "mean_absolute_difference_in_changes_between_members_as_percent_of_their_mean_size": 51.5}}}, {"quantity": "the Fermi level's depth into the conduction band, in eV", "methods_and_checks": ["Plane-wave PAW calculations in VASP 6.6.1 (our patched build) of ordered supercells with the undoped lattice, on r²SCAN's structures (with rVV10 in a layered host), with no spin–orbit coupling. Our own script unfolds their bands onto the host's. The rise of the absorption edge, or of the Fermi level over the valence edge, missed our check: for 10 donors in oxides and GaN, HSE06's was always above the measured one, by a median of 0.24 eV, or 82%, and the meta-GGAs' by 0.23 to 0.29 eV. It had the right order in 39 of the 41 pairs of one lab's samples that differ by over 0.05 eV. Between two shapes of cell, for 120 donors and acceptors in r²SCAN, the dopant's effect on the Fermi level differed by a median of 0.006 eV (2% of its depth), and for one in ten by over 0.04 eV (9%). Its effect on the mass differed by under 4% of the mass for nine in ten."], "members": [{"member": "4% of the Ga sites (4.9×10²⁰ cm⁻³)", "r²SCAN": 0.776, "TASK": 0.688, "LAK": 0.749}, {"member": "6.25% of the Ga sites (7.7×10²⁰ cm⁻³)", "r²SCAN": 0.98, "TASK": 0.878, "LAK": 0.95}, {"member": "11.1% of the Ga sites (1.4×10²¹ cm⁻³)", "HSE06": 1.319, "r²SCAN": 1.296, "TASK": 1.177, "LAK": 1.266}, {"member": "25% of the Ga sites (3.1×10²¹ cm⁻³)", "note": "In HSE06, r²SCAN, TASK and LAK its effect on the Fermi level is uncertain.", "HSE06": 1.962, "r²SCAN": 1.861, "TASK": 1.741, "LAK": 1.832}], "agreement": {"margin": 0.03, "all methods": {"on_each_member's_sign": {"agree": 4, "disagree": 0}, "on_each_pair's_order": {"agree": 6, "disagree": 0}}, "TASK against r²SCAN": {"on_each_member's_sign": {"agree": 4, "disagree": 0}, "on_each_pair's_order": {"agree": 6, "disagree": 0}, "mean_difference": -0.107, "mean_absolute_difference_as_percent_of_the_mean_size": 8.7, "mean_absolute_difference_in_changes_between_members_as_percent_of_their_mean_size": 3.2}, "LAK against r²SCAN": {"on_each_member's_sign": {"agree": 4, "disagree": 0}, "on_each_pair's_order": {"agree": 6, "disagree": 0}, "mean_difference": -0.029, "mean_absolute_difference_as_percent_of_the_mean_size": 2.4, "mean_absolute_difference_in_changes_between_members_as_percent_of_their_mean_size": 0.3}, "HSE06 against r²SCAN": {"on_each_member's_sign": {"agree": 2, "disagree": 0}, "on_each_pair's_order": {"agree": 1, "disagree": 0}, "mean_difference": 0.062, "mean_absolute_difference_as_percent_of_the_mean_size": 3.9, "mean_absolute_difference_in_changes_between_members_as_percent_of_their_mean_size": 13.8}}}, {"quantity": "the electrons' optical mass, in free electron masses", "methods_and_checks": ["Plane-wave PAW calculations in VASP 6.6.1 (our patched build) of ordered supercells with the undoped lattice, on r²SCAN's structures (with rVV10 in a layered host), with no spin–orbit coupling. Our own script unfolds their bands onto the host's. The masses missed our check against measured plasma energies: for 10 pairs of host and dopant, HSE06's median error was 32%, and the meta-GGAs' 19 to 34%. In HSE06, Mo in In₂O₃ got no mass, and counts as a miss. P in Ge was within 1%, Sn in In₂O₃ about 10% too light, C in GaAs 45% too heavy, and Nb in SrTiO₃ 65% too light. Two labs' masses for Al in ZnO themselves differ by a factor of 1.8. Between two shapes of cell, for 120 donors and acceptors in r²SCAN, the dopant's effect on the Fermi level differed by a median of 0.006 eV (2% of its depth), and for one in ten by over 0.04 eV (9%). Its effect on the mass differed by under 4% of the mass for nine in ten."], "members": [{"member": "4% of the Ga sites (4.9×10²⁰ cm⁻³)", "r²SCAN": 0.355, "TASK": 0.372, "LAK": 0.359}, {"member": "6.25% of the Ga sites (7.7×10²⁰ cm⁻³)", "r²SCAN": 0.39, "TASK": 0.402, "LAK": 0.393}, {"member": "11.1% of the Ga sites (1.4×10²¹ cm⁻³)", "HSE06": 0.446, "r²SCAN": 0.47, "TASK": 0.482, "LAK": 0.469}, {"member": "25% of the Ga sites (3.1×10²¹ cm⁻³)", "note": "In HSE06, r²SCAN, TASK and LAK its effect on the Fermi level is uncertain.", "HSE06": 0.635, "r²SCAN": 0.687, "TASK": 0.689, "LAK": 0.672}], "agreement": {"margin": 0.05, "all methods": {"on_each_member's_sign": {"agree": 4, "disagree": 0}, "on_each_pair's_order": {"agree": 5, "disagree": 0, "too_close_to_tell": 1}}, "TASK against r²SCAN": {"on_each_member's_sign": {"agree": 4, "disagree": 0}, "on_each_pair's_order": {"agree": 5, "disagree": 0, "too_close_to_tell": 1}, "mean_difference": 0.0107, "mean_absolute_difference_as_percent_of_the_mean_size": 2.3, "mean_absolute_difference_in_changes_between_members_as_percent_of_their_mean_size": 4.2}, "LAK against r²SCAN": {"on_each_member's_sign": {"agree": 4, "disagree": 0}, "on_each_pair's_order": {"agree": 5, "disagree": 0, "too_close_to_tell": 1}, "mean_difference": -0.00225, "mean_absolute_difference_as_percent_of_the_mean_size": 1.2, "mean_absolute_difference_in_changes_between_members_as_percent_of_their_mean_size": 5.7}, "HSE06 against r²SCAN": {"on_each_member's_sign": {"agree": 2, "disagree": 0}, "on_each_pair's_order": {"agree": 1, "disagree": 0}, "mean_difference": -0.038, "mean_absolute_difference_as_percent_of_the_mean_size": 6.6, "mean_absolute_difference_in_changes_between_members_as_percent_of_their_mean_size": 12.9}}}, {"quantity": "the electrons' optical mass over that of the undoped host's rigid bands with as many, less one, in %", "methods_and_checks": ["Plane-wave PAW calculations in VASP 6.6.1 (our patched build) of ordered supercells with the undoped lattice, on r²SCAN's structures (with rVV10 in a layered host), with no spin–orbit coupling. Our own script unfolds their bands onto the host's. Between two shapes of cell, for 120 donors and acceptors in r²SCAN, the dopant's effect on the Fermi level differed by a median of 0.006 eV (2% of its depth), and for one in ten by over 0.04 eV (9%). Its effect on the mass differed by under 4% of the mass for nine in ten."], "members": [{"member": "4% of the Ga sites (4.9×10²⁰ cm⁻³)", "r²SCAN": 0.0, "TASK": 1.0, "LAK": 0.0}, {"member": "6.25% of the Ga sites (7.7×10²⁰ cm⁻³)", "r²SCAN": 0.0, "TASK": 0.0, "LAK": 0.0}, {"member": "11.1% of the Ga sites (1.4×10²¹ cm⁻³)", "HSE06": -2.0, "r²SCAN": 1.0, "TASK": 2.0, "LAK": 1.0}, {"member": "25% of the Ga sites (3.1×10²¹ cm⁻³)", "note": "In HSE06, r²SCAN, TASK and LAK its effect on the Fermi level is uncertain.", "HSE06": 0.0, "r²SCAN": 5.0, "TASK": 6.0, "LAK": 5.0}], "agreement": {"margin": 8.0, "all methods": {"on_each_member's_sign": {"agree": 0, "disagree": 0, "too_close_to_tell": 4}, "on_each_pair's_order": {"agree": 0, "disagree": 0, "too_close_to_tell": 6}}, "TASK against r²SCAN": {"on_each_member's_sign": {"agree": 0, "disagree": 0, "too_close_to_tell": 4}, "on_each_pair's_order": {"agree": 0, "disagree": 0, "too_close_to_tell": 6}, "mean_difference": 0.75, "mean_absolute_difference_as_percent_of_the_mean_size": null, "mean_absolute_difference_in_changes_between_members_as_percent_of_their_mean_size": null}, "LAK against r²SCAN": {"on_each_member's_sign": {"agree": 0, "disagree": 0, "too_close_to_tell": 4}, "on_each_pair's_order": {"agree": 0, "disagree": 0, "too_close_to_tell": 6}, "mean_difference": 0.0, "mean_absolute_difference_as_percent_of_the_mean_size": null, "mean_absolute_difference_in_changes_between_members_as_percent_of_their_mean_size": null}, "HSE06 against r²SCAN": {"on_each_member's_sign": {"agree": 0, "disagree": 0, "too_close_to_tell": 2}, "on_each_pair's_order": {"agree": 0, "disagree": 0, "too_close_to_tell": 1}, "mean_difference": -4.0, "mean_absolute_difference_as_percent_of_the_mean_size": null, "mean_absolute_difference_in_changes_between_members_as_percent_of_their_mean_size": null}}}, {"quantity": "the rise of the vertical absorption edge with electrons, at the undoped lattice, in eV", "methods_and_checks": ["Plane-wave PAW calculations in VASP 6.6.1 (our patched build) of ordered supercells with the undoped lattice, on r²SCAN's structures (with rVV10 in a layered host), with no spin–orbit coupling. Our own script unfolds their bands onto the host's. None of these functionals has the carriers' dynamical screening, which narrows a real doped crystal's gap, and only the hybrid has part of their exchange. The rise of the absorption edge, or of the Fermi level over the valence edge, missed our check: for 10 donors in oxides and GaN, HSE06's was always above the measured one, by a median of 0.24 eV, or 82%, and the meta-GGAs' by 0.23 to 0.29 eV. It had the right order in 39 of the 41 pairs of one lab's samples that differ by over 0.05 eV."], "members": [{"member": "4% of the Ga sites (4.9×10²⁰ cm⁻³)", "r²SCAN": 0.709, "TASK": 0.587, "LAK": 0.689}, {"member": "6.25% of the Ga sites (7.7×10²⁰ cm⁻³)", "r²SCAN": 0.886, "TASK": 0.73, "LAK": 0.867}, {"member": "11.1% of the Ga sites (1.4×10²¹ cm⁻³)", "HSE06": 1.04, "r²SCAN": 1.158, "TASK": 0.96, "LAK": 1.146}, {"member": "25% of the Ga sites (3.1×10²¹ cm⁻³)", "note": "In HSE06, r²SCAN, TASK and LAK its effect on the Fermi level is uncertain.", "HSE06": 1.403, "r²SCAN": 1.561, "TASK": 1.282, "LAK": 1.569}], "agreement": {"margin": 0.03, "all methods": {"on_each_member's_sign": {"agree": 4, "disagree": 0}, "on_each_pair's_order": {"agree": 6, "disagree": 0}}, "TASK against r²SCAN": {"on_each_member's_sign": {"agree": 4, "disagree": 0}, "on_each_pair's_order": {"agree": 6, "disagree": 0}, "mean_difference": -0.189, "mean_absolute_difference_as_percent_of_the_mean_size": 17.5, "mean_absolute_difference_in_changes_between_members_as_percent_of_their_mean_size": 18.1}, "LAK against r²SCAN": {"on_each_member's_sign": {"agree": 4, "disagree": 0}, "on_each_pair's_order": {"agree": 6, "disagree": 0}, "mean_difference": -0.0108, "mean_absolute_difference_as_percent_of_the_mean_size": 1.4, "mean_absolute_difference_in_changes_between_members_as_percent_of_their_mean_size": 3.2}, "HSE06 against r²SCAN": {"on_each_member's_sign": {"agree": 2, "disagree": 0}, "on_each_pair's_order": {"agree": 1, "disagree": 0}, "mean_difference": -0.138, "mean_absolute_difference_as_percent_of_the_mean_size": 10.2, "mean_absolute_difference_in_changes_between_members_as_percent_of_their_mean_size": 9.9}}}, {"quantity": "the lattice's mean linear strain over the dopants' density, in Å³", "methods_and_checks": ["r²SCAN in VASP 6.6.1 (our patched build): the stress of an ordered supercell, relaxed at the undoped lattice, over the host's stiffness. Against measured lattices, for 17 dopants in Si, Ge, diamond, GaAs, GaSb and two oxides, the median error in the strain over the dopants' density was 0.25 Å³, or 9%, with every sign right, which passed our check. In those oxides, Nb's in SrTiO₃ was 1% too large, and Sn's in In₂O₃ 37% too small. It has no layered host."], "members": [{"member": "4% of the Ga sites (4.9×10²⁰ cm⁻³)", "r²SCAN": 4.1}, {"member": "6.25% of the Ga sites (7.7×10²⁰ cm⁻³)", "r²SCAN": 4.06}, {"member": "11.1% of the Ga sites (1.4×10²¹ cm⁻³)", "r²SCAN": 4.06}, {"member": "25% of the Ga sites (3.1×10²¹ cm⁻³)", "note": "In HSE06, r²SCAN, TASK and LAK its effect on the Fermi level is uncertain.", "r²SCAN": 4.02}]}]}